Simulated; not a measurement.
{"formula": "Ba2Ga3Al4Ge", "space_group": "P-4m2", "property": "Bader charges", "method": {"name": "r²SCAN, with Bader's analysis of the density", "program": "our DFT code", "known_error": "In our tests on over 100 crystals, our DFT code's and VASP's mean charges of an element differed by 0.01 e in the median, and by about 0.3 e at most, in perchlorates, where our DFT code's match a calculation with all the electrons."}, "notes": ["Sites are numbered by element in the order of the structure's list, and are given only where an element's atoms differ by 0.05 e or more.", "A Bader charge is not an oxidation state: in a salt it's usually smaller, and in an alloy it also counts how the atoms share the space.", "Our own script averages the atoms' charges, and gives any maximum of the density on a bond between two like atoms of a non-metal or metalloid to those atoms.", "Electrons between the atoms, as in an electride, count as an atom's unless the density has a maximum there."], "values": {"mean_charges_e": {"Ba": 1.19, "Ga": -1.43, "Al": 0.85, "Ge": -1.48}, "charges_of_unlike_sites_e": {"Ga1": -1.11, "Ga2": -1.59, "Al1": 0.67, "Al2": 0.67, "Al3": 1.03}, "mean_basin_volumes_Å3": {"Ba": 26.1, "Ga": 28.4, "Al": 15.3, "Ge": 28.9}}, "structure": {"cell": {"a": 4.598, "c": 10.766}, "sites": [["Ba", "2g", 0, 0.5, 0.2469], ["Ga", "1a", 0, 0, 0], ["Ga", "2g", 0, 0.5, 0.6311], ["Al", "1c", 0.5, 0.5, 0.5], ["Al", "1d", 0, 0, 0.5], ["Al", "2g", 0, 0.5, 0.8763], ["Ge", "1b", 0.5, 0.5, 0]], "relaxed_in": "r²SCAN", "starting_structure": "a calculated one from the Alexandria database"}, "ground_state": {"method": "r²SCAN", "program": "our DFT code", "energy_above_hull_meV_per_atom": 38, "magnetic_order": "none"}, "run_times": {"this_property": ["Our DFT code, r²SCAN single point with Bader charges (10 atoms, 384 k-points): 37 s on 4 vCPUs (AMD EPYC)."]}}